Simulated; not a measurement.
{"property": "hyperfine couplings of a paramagnetic defect, as ESR and ENDOR would see them", "host": "rutile SnO₂", "formula": "SnO2", "defect": "Sc on a site of Sn", "symbol": "Sc_Sn", "charge": 1, "spin_S": "1", "method": "Every coupling is calculated by DFT, and not measured, in the plane-wave PAW program VASP 6.6.1 (a patched build), with the tensors as in Szász, Hornos, Marsman and Gali (Phys. Rev. B 88, 075202). Each is under its method's name: the screened hybrid HSE06; DD-PBE0, an unscreened hybrid with a share of 1/ε∞ = 0.243 of exact exchange (with ε∞ from r²SCAN in our DFT code); the meta-GGA r²SCAN; or the GGA PBEsol. With less exact exchange a trapped carrier tends to spread further. The cell has 120 sites, on r²SCAN's lattice from our DFT code, with the Γ point alone, a cutoff of 400 eV and the PAW files O, Sc_sv and Sn_d_GW. The starting structure and the spin came from an earlier search over sites, shapes and spins, in r²SCAN and HSE06 in our DFT code. HSE06 relaxed it at that spin, aiming at forces under 0.05 eV/Å. Each method was then made self-consistent at that one structure and spin, from HSE06's orbitals. The contact term includes VASP's perturbative term for the core's polarisation at O and Sc, which VASP finds with a GGA's potential in every method. It leaves out the frozen core's polarisation at Sn. No zero-field splitting is given, since this method can't give one for spins on heavier atoms or on separate anions. The calculation is scalar-relativistic, with no spin–orbit coupling, and so has no g shift and no orbital term. It has no vibrations either. Nuclear spins, moments and abundances are from EasySpin's table, after Stone (IAEA INDC(NDS)-0658 and 0650).", "lab_check": "For nuclei other than transition-metal guests' own, the method passed its check against 73 measured couplings of 45 centres: HSE06's median error in a coupling's size was 7%, with 65 within 30%. DD-PBE0's was 7%, r²SCAN's 10% and PBEsol's 19%. HSE06's median error in 16 measured quadrupole couplings' sizes was 8%, and 58 of 71 centres had the point group of their source's model. Signs weren't checked, and many of the measured values were read from abstracts or from others' tables. Another 8 measured centres have no finished calculation.", "known_error": "In tests in HSE06 on a few centres, the largest coupling of the atom with the most spin changed by up to 7% in a cell twice as large (5 centres, in SiC, AlN, Si₃N₄ and HfO₂), by up to 3% with a higher cutoff and finer grids (9 centres), and by under 1% when relaxed further (10). In the first two of those tests, weaker couplings changed by up to 11% and 6%. All of those were at the Γ point. For five more centres in smaller cells of InGaZnO₄, In₂O₃ and ZnO, three of them at a mean-value point, the higher cutoff and finer grids changed none by over 4%. In narrower gaps the spin reaches further, and the errors are larger: for Se⁺ in Si, in PBEsol, 512 sites on a mesh changed the nearest Si's coupling by about 20%, and a weaker one by over a factor of two. Each PAW file was tested on a few small radicals or free ions, against all-electron X2C in PySCF in the same functional, with the coupling's operator by our own code. Each isotope below has VASP's error in a for the worst test with s-like spin, and for the worst with pure p or d spin, whose a comes from polarisation alone, where there was such a test. Those errors are percentages of the all-electron HSE06 value, and a positive one lies on the side away from zero. With p or d spin, much of r²SCAN's and PBEsol's difference from HSE06 in a is this error in the core's treatment, so b and the atoms' spins compare the functionals more fairly. The field gradients weren't tested in that way. Quadrupole couplings of B, Zn, Ga, Ge and In may be somewhat off. Searching 47 defects again, with three times the random moves, found a state that was over 0.1 eV lower at 5 of their 154 stable charges (3%), all in oxides.", "definitions": "Couplings are for H = S·A·I, with the state's whole spin S, and include the sign of the isotope's magnetic moment. The isotropic part a is the contact term. The axial part b is half of the dipolar principal value of largest size, so an axial tensor has a + 2b along its axis and a − b across it. At g = 2, 28.0 MHz splits a line by 1 mT. Vzz is the electric field gradient's principal value of largest size, and η is |Vxx − Vyy|/|Vzz|. In the methods other than HSE06, b and Vzz are from the principal values whose axes lie nearest to HSE06's. An atom's spin is the net spin, in electrons, of all the space that is nearer to it than to any other atom, so a vacancy's is shared among its neighbours. The parts by angular momentum are those within its PAW sphere, which misses much of a diffuse orbital and can take in some of a neighbour's. Places are in Å from the defect's middle. They and the axes are in the Cartesian frame of the primitive cell below. A small v is a vacancy.", "notes": ["In PBEsol a level is partly filled, or a filled one lies above an empty one, so there the state isn't a gapped ground state at this spin."], "structure_in_HSE06": {"in_words": "One Sc lies on a 6-fold site of Sn, with 6 O at 2.01 to 2.27 Å.", "atoms_as_element_x_y_z_spin": ["Sc 0.00 0.00 0.00 -0.02", "O 0.77 -0.77 -1.69 0.00", "O 0.77 -0.77 1.69 0.00", "O -1.66 -1.25 0.00 0.04", "O 1.23 1.68 0.00 0.04", "O -1.12 1.13 1.61 0.90", "O -1.12 1.13 -1.61 0.90"]}, "spin_on_all_atoms_by_element": {"HSE06": {"O": 2.05, "Sc": -0.02, "Sn": -0.03}, "DD-PBE0": {"O": 2.05, "Sc": -0.02, "Sn": -0.03}, "r²SCAN": {"O": 2.06, "Sc": -0.02, "Sn": -0.04}, "PBEsol": {"O": 2.07, "Sc": -0.02, "Sn": -0.05}}, "isotopes": {"⁴⁵Sc": {"I": "7/2", "γ/2π_MHz/T": 10.359, "Q_barn": -0.22, "natural_abundance_percent": 100.0, "tests_on_radicals": {"with pure d spin": {"all_electron_a_in_HSE06_MHz": -230, "VASP's_error_percent": {"HSE06": 3, "r²SCAN": -24, "PBEsol": 4}}, "with s-like spin": {"all_electron_a_in_HSE06_MHz": 1569, "VASP's_error_percent": {"HSE06": -4, "r²SCAN": 1, "PBEsol": -4}}, "VASP's_error_in_b_in_HSE06_percent": 13}}, "¹⁷O": {"I": "5/2", "γ/2π_MHz/T": -5.774, "Q_barn": -0.0256, "natural_abundance_percent": 0.038, "tests_on_radicals": {"with s-like spin": {"all_electron_a_in_HSE06_MHz": -275, "VASP's_error_percent": {"HSE06": 3, "r²SCAN": 15, "PBEsol": 6}}, "with pure p spin": {"all_electron_a_in_HSE06_MHz": -58.8, "VASP's_error_percent": {"HSE06": 5, "r²SCAN": 69, "PBEsol": 19}}, "VASP's_error_in_b_in_HSE06_percent": 2}}, "¹¹⁹Sn": {"I": "1/2", "γ/2π_MHz/T": -15.966, "natural_abundance_percent": 8.59, "tests_on_radicals": {"with s-like spin": {"all_electron_a_in_HSE06_MHz": -4108, "VASP's_error_percent": {"HSE06": -2, "r²SCAN": -3, "PBEsol": 4}}, "with pure p spin": {"all_electron_a_in_HSE06_MHz": -1134, "VASP's_error_percent": {"HSE06": -9, "r²SCAN": -22, "PBEsol": 8}}, "VASP's_error_in_b_in_HSE06_percent": 0}}}, "about_the_shells": "No symmetry was imposed on the runs. The approximate point group has those of the crystal's operations that keep the nearby atoms within 0.07 Å (0.2 Å in a flexible network, if its bonds match), and the main spins and their couplings within 15%, in HSE06 or on a mesh if one was run. Spins and tensors are averaged over it, since the supercell and its k-point often have less symmetry than the defect. Where they split like nuclei by more than that, the group found is too low. A shell is the nuclei of one element that lie about as far from the defect's middle and whose principal values match within about 5% of the largest, by symmetry or by chance. Its values are their mean, and its place, neighbours and axis are those of one of them. Only the defect's own atoms, those with the most spin and the most strongly coupled are given, and none that lies nearly as close to the defect's image in the next cell. The values are for one frozen structure, whose spin can be gathered on fewer atoms than ESR finds. A real centre that hops or tunnels between like distortions shows their average, and one on another of the host's sites may differ.", "approximate_point_group": "C2v", "shells": [{"nucleus": "⁴⁵Sc", "count": 1, "role": "the defect's own", "place_Å": "0.00 0.00 0.00", "from_the_nearest_atom_with_the_most_spin_Å": 2.27, "neighbours": "6 O at 2.01 to 2.27 Å", "spin_on_each_atom": {"HSE06": -0.018, "DD-PBE0": -0.018, "r²SCAN": -0.021, "PBEsol": -0.017}, "spin_in_its_sphere_in_HSE06": {"s": -0.002, "p": -0.004, "d": -0.017}, "isotropic_a_MHz": {"HSE06": -10.7, "DD-PBE0": -10.7, "r²SCAN": -12.4, "PBEsol": -6.81}, "core's_part_of_a_in_HSE06_MHz": 1.2, "axial_b_MHz": {"HSE06": -0.24, "DD-PBE0": -0.24, "r²SCAN": -0.12, "PBEsol": -0.11}, "principal_values_in_HSE06_MHz": [-11.2, -10.7, -10.3], "axis_of_b_in_HSE06": "0.71 0.71 0.00", "quadrupole_coupling_eQVzz/h_MHz": {"HSE06": -29.2, "DD-PBE0": -29.2, "r²SCAN": -28.5, "PBEsol": -26.2}, "η_in_HSE06": 0.06}, {"nucleus": "¹⁷O", "count": 2, "role": "the one with the most spin in HSE06", "place_Å": "-1.12 1.13 1.61", "neighbours": "2 Sn at 2.18 Å and 1 Sc at 2.27 Å", "spin_on_each_atom": {"HSE06": 0.896, "DD-PBE0": 0.894, "r²SCAN": 0.752, "PBEsol": 0.536}, "spin_in_its_sphere_in_HSE06": {"s": 0.013, "p": 0.711}, "isotropic_a_MHz": {"HSE06": -25.6, "DD-PBE0": -25.4, "r²SCAN": -44.7, "PBEsol": -9.8}, "core's_part_of_a_in_HSE06_MHz": 56.3, "axial_b_MHz": {"HSE06": -65.4, "DD-PBE0": -65.4, "r²SCAN": -55.7, "PBEsol": -38.2}, "principal_values_in_HSE06_MHz": [-156, 40.4, 39.3], "axis_of_b_in_HSE06": "0.71 0.71 0.00", "quadrupole_coupling_eQVzz/h_MHz": {"HSE06": -13.8, "DD-PBE0": -13.8, "r²SCAN": -10.8, "PBEsol": -5.44}, "η_in_HSE06": 0.32}, {"nucleus": "¹¹⁹Sn", "count": 2, "place_Å": "-2.66 2.67 1.60", "from_the_nearest_atom_with_the_most_spin_Å": 2.18, "neighbours": "6 O at 2.00 to 2.18 Å", "spin_on_each_atom": {"HSE06": -0.006, "DD-PBE0": -0.006, "r²SCAN": -0.007, "PBEsol": -0.006}, "spin_in_its_sphere_in_HSE06": {"s": -0.003, "p": -0.006, "d": -0.003, "f": 0.001}, "isotropic_a_MHz": {"HSE06": 60.5, "DD-PBE0": 60.4, "r²SCAN": 68.8, "PBEsol": 78.9}, "axial_b_MHz": {"HSE06": 2.39, "DD-PBE0": 2.36, "r²SCAN": 2.31, "PBEsol": 1.68}, "principal_values_in_HSE06_MHz": [65.2, 59.0, 57.1], "axis_of_b_in_HSE06": "0.71 -0.71 0.05"}, {"nucleus": "¹¹⁹Sn", "count": 2, "place_Å": "-0.11 0.12 -3.27", "from_the_nearest_atom_with_the_most_spin_Å": 2.18, "neighbours": "6 O at 2.01 to 2.18 Å", "spin_on_each_atom": {"HSE06": -0.006, "DD-PBE0": -0.006, "r²SCAN": -0.007, "PBEsol": -0.006}, "spin_in_its_sphere_in_HSE06": {"s": -0.003, "p": -0.006, "d": -0.003, "f": 0.001}, "isotropic_a_MHz": {"HSE06": 54.4, "DD-PBE0": 54.5, "r²SCAN": 62.0, "PBEsol": 80.5}, "axial_b_MHz": {"HSE06": 2.81, "DD-PBE0": 2.78, "r²SCAN": 2.73, "PBEsol": 2.05}, "principal_values_in_HSE06_MHz": [60.0, 53.1, 50.0], "axis_of_b_in_HSE06": "-0.55 0.55 0.62"}, {"nucleus": "¹¹⁹Sn", "count": 4, "place_Å": "2.18 2.58 1.58", "from_the_nearest_atom_with_the_most_spin_Å": 3.61, "neighbours": "6 O at 2.06 to 2.08 Å", "spin_on_each_atom": {"HSE06": -0.001, "DD-PBE0": 0.0, "r²SCAN": -0.001, "PBEsol": -0.001}, "spin_in_its_sphere_in_HSE06": {"s": -0.001}, "isotropic_a_MHz": {"HSE06": 11.9, "DD-PBE0": 11.8, "r²SCAN": 21.2, "PBEsol": 21.4}, "axial_b_MHz": {"HSE06": -0.63, "DD-PBE0": -0.64, "r²SCAN": -0.58, "PBEsol": -0.5}, "principal_values_in_HSE06_MHz": [12.7, 12.4, 10.7], "axis_of_b_in_HSE06": "0.75 0.44 0.49"}, {"nucleus": "¹⁷O", "count": 2, "place_Å": "1.23 1.68 0.00", "from_the_nearest_atom_with_the_most_spin_Å": 2.9, "neighbours": "2 Sn at 2.06 Å and 1 Sc at 2.08 Å", "spin_on_each_atom": {"HSE06": 0.043, "DD-PBE0": 0.044, "r²SCAN": 0.066, "PBEsol": 0.066}, "spin_in_its_sphere_in_HSE06": {"s": 0.001, "p": 0.041}, "isotropic_a_MHz": {"HSE06": -3.94, "DD-PBE0": -3.84, "r²SCAN": -4.99, "PBEsol": -1.36}, "core's_part_of_a_in_HSE06_MHz": 3.27, "axial_b_MHz": {"HSE06": -2.75, "DD-PBE0": -2.77, "r²SCAN": -4.16, "PBEsol": -3.78}, "principal_values_in_HSE06_MHz": [-9.43, -2.56, 0.18], "axis_of_b_in_HSE06": "0.99 -0.12 0.00", "quadrupole_coupling_eQVzz/h_MHz": {"HSE06": 4.9, "DD-PBE0": 4.88, "r²SCAN": 4.37, "PBEsol": 4.31}, "η_in_HSE06": 0.6}, {"nucleus": "¹¹⁹Sn", "count": 4, "place_Å": "2.16 2.60 -4.80", "from_the_nearest_atom_with_the_most_spin_Å": 4.81, "neighbours": "6 O at 2.04 to 2.09 Å", "spin_on_each_atom": {"HSE06": 0.0, "DD-PBE0": 0.0, "r²SCAN": 0.0, "PBEsol": -0.001}, "isotropic_a_MHz": {"HSE06": 8.16, "DD-PBE0": 8.01, "r²SCAN": 14.0, "PBEsol": 16.3}, "axial_b_MHz": {"HSE06": -0.4, "DD-PBE0": -0.4, "r²SCAN": -0.24, "PBEsol": -0.1}, "principal_values_in_HSE06_MHz": [8.61, 8.5, 7.37], "axis_of_b_in_HSE06": "-0.57 -0.45 0.68"}, {"nucleus": "¹¹⁹Sn", "count": 2, "place_Å": "2.22 -2.22 -1.62", "from_the_nearest_atom_with_the_most_spin_Å": 4.73, "neighbours": "6 O at 2.04 to 2.07 Å", "spin_on_each_atom": {"HSE06": 0.0, "DD-PBE0": 0.0, "r²SCAN": -0.001, "PBEsol": -0.001}, "isotropic_a_MHz": {"HSE06": 5.63, "DD-PBE0": 5.6, "r²SCAN": 9.62, "PBEsol": 14.7}, "axial_b_MHz": {"HSE06": 0.08, "DD-PBE0": 0.08, "r²SCAN": 0.12, "PBEsol": 0.15}, "principal_values_in_HSE06_MHz": [5.79, 5.61, 5.49], "axis_of_b_in_HSE06": "-0.67 0.67 -0.32"}], "agreement_between_methods": {"about": "Each is against HSE06. The overlap is 1 − Σ|s − s′|/Σ(|s| + |s′|) over all atoms, and is 1 where their spins are the same. The counts and the mean are over the shells above that have a principal value of 5 MHz or more in HSE06, and the mean is of the changes' sizes, in the principal value whose axis lies nearest to that of HSE06's largest. DD-PBE0 has nearly HSE06's share of exact exchange in this host, so their agreement is little test.", "DD-PBE0": {"overlap_of_the_atoms'_spins": 1.0, "shells_with_the_same_sign_of_a": "8 of 8", "same_strongest_shell": true, "mean_change_in_the_largest_principal_value_percent": 1}, "r²SCAN": {"overlap_of_the_atoms'_spins": 0.86, "shells_with_the_same_sign_of_a": "8 of 8", "same_strongest_shell": true, "mean_change_in_the_largest_principal_value_percent": 36}, "PBEsol": {"overlap_of_the_atoms'_spins": 0.65, "shells_with_the_same_sign_of_a": "8 of 8", "same_strongest_shell": true, "mean_change_in_the_largest_principal_value_percent": 60}}, "host_crystal": {"space_group": "P4_2/mnm", "primitive_cell_Å": ["0.0000 0.0000 3.2007", "4.7596 0.0000 0.0000", "0.0000 4.7596 0.0000"], "supercell_matrix": [[-2, 2, -1], [2, -1, -2], [-2, -2, 1]], "nearest_image_Å": 12.4}, "run_times": ["a rough start in PBEsol or PBEsol+U, an HSE06 relaxation, and the couplings in HSE06 and then in the three other methods, in VASP (120 atoms): 5,707 s on 16 vCPUs (Intel Xeon)."]}